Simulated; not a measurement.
{"material": "amorphous La₀.₈Hf₀.₂O₁.₃₇N₀.₁₅ on 4H-SiC", "family": "amorphous insulators on GaN and silicon carbide", "design": {"channel": "4H-SiC", "host": "La", "guest": "Hf", "share": 0.2, "nitrogen": 0.1}, "what": "one cell of amorphous La₀.₈Hf₀.₂O₁.₃₇N₀.₁₅", "formula": "Hf7La29N5O50", "method": "Quenched from the melt with the learned potential PET-MAD, which also gave the vibrations, and relaxed with its cell in r²SCAN (our DFT code). The gap with vibrations is from one snapshot, so its difference from the gap at rest is noisy. A gap is at Γ. It passes over one filled level for every 20 anions, and up to as many empty ones that are spread over fewer than ten atoms. The optical permittivity is from r²SCAN in VASP.", "check_against_measurements": {"summary": "Barriers for holes were compared with 18 photoemission values from three groups, mostly of simple oxides on GaN. A change of insulator within one group's values was 0.63 eV off, against 1.03 eV for predicting no change, but among the metal oxides alone it was hardly better than predicting no change. Barriers for electrons failed the same check (1.6 eV off, no better than no change), and oxynitrides, the interface's own dipole and the other properties are unchecked.", "properties": {"barrier for holes": {"bar": "missed, with an error in a change of 0.63 eV, where 0.5 was allowed and predicting no change gives 1.03", "least_change_taken_as_resolved": "0.65 eV"}}, "failed": {"barrier for electrons": "an error in a change of 1.63 eV, against a bar of 0.50 and 1.60 for predicting no change"}}, "known_limit": "Against 12 measured cases on GaN and SiC, ten of this method's conduction edges were within about 0.8 eV, as often high as low. MgO's was about 3 eV too low, and that of an oxide of Al and Ti 1.5 eV too high. So a change in the barrier for electrons between insulators was no better than predicting none.", "caveats": ["By our own rule, a cell is partly crystallised if its cations' strongest Bragg peak is over half a perfect crystal's. Glassy ones have 0.15 to 0.4 of it, and some lie between.", "The hybrid's gaps of these glasses can miss those of real films by about 2 eV either way. Silica's is 9.9 eV against a measured 8.9 (Afanas'ev and Stesmans, 2000), and MgO's barriers on GaN are 2.3 eV for holes and 0.1 for electrons, against a measured 1.2 and 2.8 (Supardan and colleagues, 2019)."], "quench_ps": 13.8, "partly_crystallised": false, "density_g_cm3": 6.438, "optical_permittivity_zz": 4.292, "gap_ev": {"r2scan": 2.853, "hse06": 3.721, "dielectric_dependent_pbe0": 4.322, "dielectric_dependent_pbe0_with_vibrations": 4.139}, "cations": {"Hf": {"anions_around": 5.571, "median_bond_angstrom": 2.083}, "La": {"anions_around": 6.207, "median_bond_angstrom": 2.462}}, "largest_force_left_ev_angstrom": 0.052, "structure_from_learned_potential": {"lattice_angstrom": [[11.642, 0.0, 0.0], [0.0, 11.642, 0.0], [0.0, 0.0, 11.642]], "sites_fractional": [["O", 0.4566, 0.7672, 0.346], ["La", 0.7075, 0.1043, 0.3855], ["O", 0.0645, 0.3039, 0.1734], ["N", 0.0338, 0.4569, 0.6574], ["La", 0.2356, 0.2219, 0.0805], ["La", 0.4957, 0.8726, 0.5792], ["O", 0.1488, 0.6407, 0.5662], ["O", 0.2903, 0.2336, 0.8825], ["Hf", 0.9859, 0.9358, 0.3749], ["O", 0.8502, 0.1687, 0.0655], ["La", 0.525, 0.789, 0.9401], ["O", 0.4999, 0.5112, 0.6574], ["O", 0.6294, 0.7171, 0.5214], ["O", 0.5723, 0.3792, 0.0452], ["O", 0.571, 0.1544, 0.2384], ["La", 0.2615, 0.143, 0.4171], ["La", 0.1813, 0.9136, 0.0846], ["N", 0.3548, 0.7866, 0.0656], ["O", 0.0719, 0.7576, 0.0396], ["O", 0.0771, 0.094, 0.0824], ["O", 0.0985, 0.8453, 0.2715], ["La", 0.8263, 0.4316, 0.3984], ["La", 0.4244, 0.078, 0.8708], ["O", 0.8916, 0.0063, 0.2395], ["La", 0.6673, 0.6136, 0.7117], ["O", 0.1576, 0.2871, 0.5294], ["La", 0.1995, 0.4518, 0.2508], ["O", 0.5396, 0.2356, 0.821], ["O", 0.0914, 0.8812, 0.5073], ["La", 0.1702, 0.9016, 0.7093], ["O", 0.0354, 0.5676, 0.892], ["Hf", 0.9596, 0.1654, 0.2033], ["O", 0.5704, 0.9828, 0.9987], ["O", 0.5183, 0.759, 0.739], ["Hf", 0.1155, 0.5919, 0.7428], ["O", 0.7805, 0.5734, 0.2686], ["O", 0.6545, 0.9387, 0.2869], ["Hf", 0.8735, 0.3949, 0.7045], ["O", 0.7081, 0.6757, 0.9013], ["O", 0.8708, 0.0179, 0.4835], ["La", 0.4799, 0.5603, 0.4571], ["N", 0.2637, 0.4874, 0.7579], ["La", 0.5996, 0.2943, 0.6222], ["O", 0.5856, 0.7474, 0.1349], ["N", 0.0264, 0.5141, 0.3924], ["O", 0.0721, 0.1007, 0.3587], ["La", 0.9798, 0.6816, 0.2136], ["La", 0.2258, 0.6294, 0.9998], ["O", 0.2633, 0.6449, 0.2461], ["O", 0.5844, 0.1166, 0.5438], ["O", 0.9998, 0.7396, 0.7258], ["La", 0.7112, 0.2801, 0.9452], ["La", 0.2417, 0.7784, 0.4079], ["O", 0.8888, 0.7872, 0.3797], ["La", 0.6853, 0.571, 0.0862], ["O", 0.8284, 0.7589, 0.1084], ["La", 0.4204, 0.4011, 0.8973], ["O", 0.0802, 0.5384, 0.122], ["La", 0.1559, 0.2944, 0.7385], ["O", 0.317, 0.2549, 0.268], ["O", 0.8087, 0.434, 0.0254], ["O", 0.4378, 0.6023, 0.8935], ["N", 0.9533, 0.2898, 0.8241], ["La", 0.9911, 0.4052, 0.0052], ["Hf", 0.3757, 0.6297, 0.728], ["La", 0.9119, 0.7474, 0.9139], ["O", 0.5099, 0.5428, 0.2375], ["La", 0.9742, 0.1689, 0.5399], ["O", 0.2997, 0.4778, 0.435], ["La", 0.9855, 0.0841, 0.8937], ["Hf", 0.4261, 0.6917, 0.1987], ["O", 0.1372, 0.9555, 0.8906], ["O", 0.812, 0.291, 0.5812], ["La", 0.9508, 0.684, 0.5411], ["O", 0.3356, 0.973, 0.3712], ["O", 0.3708, 0.7176, 0.5688], ["O", 0.7148, 0.4129, 0.778], ["O", 0.3426, 0.0607, 0.0636], ["O", 0.2984, 0.425, 0.0605], ["La", 0.7611, 0.953, 0.0922], ["O", 0.3676, 0.9712, 0.7062], ["O", 0.8627, 0.2416, 0.3321], ["O", 0.8576, 0.9402, 0.9193], ["La", 0.6905, 0.7522, 0.3316], ["La", 0.5058, 0.3365, 0.2365], ["Hf", 0.141, 0.47, 0.5126], ["O", 0.5989, 0.383, 0.4286], ["O", 0.2386, 0.7195, 0.7953], ["O", 0.8141, 0.5387, 0.59], ["O", 0.0805, 0.0969, 0.6937], ["La", 0.4721, 0.9836, 0.2002]]}, "structure_after_r2scan": {"lattice_angstrom": [[11.772, -0.29, -0.018], [-0.29, 11.65, 0.385], [-0.018, 0.385, 11.581]], "sites_fractional": [["O", 0.4604, 0.7413, 0.3395], ["La", 0.7282, 0.0766, 0.3796], ["O", 0.0772, 0.3033, 0.171], ["N", 0.0205, 0.4752, 0.6566], ["La", 0.2465, 0.2257, 0.0941], ["La", 0.487, 0.9023, 0.5651], ["O", 0.1243, 0.6635, 0.5533], ["O", 0.2803, 0.2463, 0.8818], ["Hf", 1.0, 0.9352, 0.3756], ["O", 0.8637, 0.1603, 0.063], ["La", 0.5411, 0.7989, 0.9421], ["O", 0.483, 0.5244, 0.6859], ["O", 0.6374, 0.6933, 0.518], ["O", 0.5625, 0.3793, 0.0462], ["O", 0.6004, 0.1591, 0.2372], ["La", 0.2639, 0.102, 0.4389], ["La", 0.2009, 0.9135, 0.0837], ["N", 0.3808, 0.8146, 0.0675], ["O", 0.0791, 0.7692, 0.029], ["O", 0.0888, 0.0903, 0.0902], ["O", 0.1071, 0.851, 0.2714], ["La", 0.8149, 0.4171, 0.4004], ["La", 0.3795, 0.0807, 0.8585], ["O", 0.8945, 0.004, 0.25], ["La", 0.6615, 0.6027, 0.7089], ["O", 0.1428, 0.3143, 0.521], ["La", 0.2165, 0.4537, 0.25], ["O", 0.5228, 0.2275, 0.8172], ["O", 0.1357, 0.924, 0.4927], ["La", 0.1568, 0.9139, 0.6993], ["O", 0.0339, 0.5772, 0.8899], ["Hf", 0.9715, 0.1641, 0.205], ["O", 0.6046, 0.9845, 0.0151], ["O", 0.5067, 0.7887, 0.7416], ["Hf", 0.11, 0.6073, 0.7355], ["O", 0.7136, 0.5313, 0.2785], ["O", 0.6623, 0.9226, 0.2774], ["Hf", 0.869, 0.3829, 0.7097], ["O", 0.7142, 0.6734, 0.8883], ["O", 0.8921, 0.9993, 0.4913], ["La", 0.4642, 0.5555, 0.4714], ["N", 0.2515, 0.5084, 0.7657], ["La", 0.6066, 0.2546, 0.6301], ["O", 0.5843, 0.7066, 0.1334], ["N", 0.992, 0.5246, 0.3877], ["O", 0.0768, 0.1049, 0.349], ["La", 0.9991, 0.6828, 0.2148], ["La", 0.2199, 0.6308, 0.9931], ["O", 0.2462, 0.6606, 0.2174], ["O", 0.6048, 0.0803, 0.5447], ["O", 0.9932, 0.7528, 0.7183], ["La", 0.6923, 0.2618, 0.9722], ["La", 0.2486, 0.7659, 0.4078], ["O", 0.8965, 0.7814, 0.3751], ["La", 0.6904, 0.557, 0.0723], ["O", 0.8332, 0.7359, 0.1112], ["La", 0.4166, 0.4122, 0.8922], ["O", 0.0776, 0.5354, 0.1231], ["La", 0.1545, 0.3172, 0.733], ["O", 0.3298, 0.2479, 0.2842], ["O", 0.8061, 0.4107, 0.0411], ["O", 0.4293, 0.6176, 0.9071], ["N", 0.9678, 0.2902, 0.8263], ["La", 0.9897, 0.4031, 0.0071], ["Hf", 0.3742, 0.655, 0.7358], ["La", 0.9145, 0.7459, 0.9105], ["O", 0.4319, 0.5131, 0.2561], ["La", 0.9807, 0.1703, 0.5308], ["O", 0.2688, 0.5343, 0.4347], ["La", 0.0081, 0.0921, 0.896], ["Hf", 0.4203, 0.6827, 0.1921], ["O", 0.1912, 0.9888, 0.8833], ["O", 0.8168, 0.2753, 0.5891], ["La", 0.9212, 0.6772, 0.5464], ["O", 0.369, 0.9625, 0.3838], ["O", 0.3706, 0.7225, 0.5679], ["O", 0.7184, 0.3909, 0.7916], ["O", 0.3577, 0.0753, 0.0627], ["O", 0.2844, 0.4322, 0.0513], ["La", 0.785, 0.9489, 0.0909], ["O", 0.3435, 0.013, 0.6456], ["O", 0.8705, 0.232, 0.3326], ["O", 0.8826, 0.9396, 0.9175], ["La", 0.6895, 0.7311, 0.3234], ["La", 0.5162, 0.3312, 0.2614], ["Hf", 0.1123, 0.4891, 0.5026], ["O", 0.5657, 0.3675, 0.4626], ["O", 0.2342, 0.7381, 0.7863], ["O", 0.7983, 0.5177, 0.5925], ["O", 0.0787, 0.1037, 0.6912], ["La", 0.4902, 0.9887, 0.1894]]}, "run_times": ["r²SCAN and HSE06 on the channel's crystal in our DFT code (8 atoms): 8 s on 16 vCPUs (Intel Xeon).", "melt, quench and vibrations of the glass with PET-MAD, 6 runs (91 atoms): 1,690 to 2,629 s each on 4 vCPUs (AMD EPYC).", "r²SCAN relaxation of the glass in our DFT code, 6 runs (91 atoms): 607 to 926 s each on 16 vCPUs (AMD EPYC, Intel Xeon).", "levels of the glass in our DFT code, once with HSE06 and twice with dielectric-dependent PBE0, 6 runs (91 atoms): 350 to 591 s each on 16 vCPUs (AMD EPYC, Intel Xeon).", "melt and quench of the insulator on the channel with PET-MAD, 10 runs (268 atoms): 697 to 2,381 s each on 16 vCPUs (AMD EPYC, Intel Xeon).", "r²SCAN relaxation of the stack in our DFT code, 10 runs (364 atoms): 300 to 1,022 s each on 16 vCPUs (AMD EPYC)."]}